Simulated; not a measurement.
{"formula": "CaZrO3", "space_group": "Pnma", "property": "point defect", "of": {"defect": "La on Ca's site"}, "method": {"name": "HSE06 supercell at one k-point, with the atoms relaxed from where r²SCAN left them after a search in PBEsol, and corrected for its size, with r²SCAN's changes of energy in a larger supercell of 200 atoms", "program": "VASP 6.6.1, with our DFT code for the band gap and the permittivities, and pydefect 0.10.1 for the correction", "known_error": "Twenty donors' levels were 0.13 eV from measured ones on average, but the eight deeper than 0.1 eV were 0.3 off and the worst 1.2; those tests had no larger supercell and no relaxation in the hybrid."}, "notes": ["Charges from +1 to −1 were calculated, in a supercell of 80 atoms whose images lie 11.2 Å apart. There, at one mean-value k-point, away from Γ, VASP relaxed eleven defect structures with PBEsol, and then, with r²SCAN, the best at each charge that the defect held. A relaxation stops, often at its first step in the second functional, once it is predicted to gain under 4 meV more in the first or 8 meV in the second, and that gain is counted. One that runs out of steps may have up to 50 meV left. The size correction (after Kumagai and Oba) uses a static permittivity of 29 to 53 by axis.", "Only the nearest neighbours are listed, so longer bonds may be left out.", "The remaining notes are on the crystal's structure and ground state.", "The gap in r²SCAN is typically 20 to 30% too narrow, by our tests."], "caution": "Some of these results are doubtful; see the notes after them.", "values": {"host_band_gap_eV": 5.66, "stable_charges": [1, 0], "further_charges_may_be_stable": true, "transition_levels": [{"charges": "+1/0", "above_valence_band_eV": null, "below_conduction_band_eV": null}]}, "structure": {"cell": {"a": 5.771, "b": 8.013, "c": 5.579}, "sites": [["Ca", "4c", 0.0516, 0.25, 0.4862], ["Zr", "4a", 0, 0, 0], ["O", "4c", 0.4583, 0.25, 0.6078], ["O", "8d", 0.2002, 0.5573, 0.6975]], "relaxed_in": "r²SCAN", "starting_structure": "a measured one from the Crystallography Open Database"}, "ground_state": {"method": "r²SCAN", "program": "our DFT code", "energy_above_hull_meV_per_atom": 0, "magnetic_order": "none"}, "notes_on_the_results": {"notes": ["VASP then relaxed the perfect cell and four of the defect's structures in HSE06, on the same lattice. The perfect cell's atoms moved by up to 0.01 Å, which gained 0.03 eV, and the defect's structures were given the same moves beforehand. The valence-band top is the perfect cell's highest level, moved by r²SCAN's step from its k-point to the true top. The gap of 5.66 eV is HSE06's by our DFT code on r²SCAN's structure, plus the 0.02 eV by which relaxing widened it at the cell's k-point.", "With r²SCAN, VASP also relaxed the states that are stable or nearly so in a larger supercell, of 200 atoms whose images lie 14.9 Å apart, and corrected them likewise. That changed their energies by 0.00 eV at +1 and −0.02 eV at 0. HSE06 wasn't run in that cell, and its energies at those charges are given the same changes.", "As the Fermi level rises through the gap, the defect's charge goes from +1 to 0. (+1/0) isn't settled: at a charge of 0, the study in r²SCAN, with self-interaction taken out, traps its electron, and the hybrid binds it less than that study does, and by under 0.6 eV if at all, starting from a structure from that study. It isn't known whether the defect can turn negative.", "Counting from the valence-band top, the study from r²SCAN's energies, in HSE06's gap of 5.64 eV on r²SCAN's structure, has (+1/0) at 5.27 eV. That study's energy at a charge of 0 isn't plain r²SCAN's, whose self-interaction tends to spread a carrier. The trapped electron's energy is taken from its orbital, as calculated in the same structure without that carrier. Not all of that study's levels are settled.", "At a charge of +1, it has 8 O at 2.35 to 2.78 Å, where Ca had 8 O at 2.33 to 2.86 Å.", "The defect's own relaxation in HSE06 gained 0.00 eV at +1 and 0.10 eV at −1. With self-interaction taken out, the study in r²SCAN traps an electron 0.37 eV from the conduction-band bottom, at a charge of 0. Methods can differ by half an eV or more on such a carrier, even on one structure.", "Where La has a partly filled d or f shell, its levels are less sure, since its starting structures and spins are r²SCAN's, and a hybrid too can misplace such a shell. At a charge of −1 the extra electrons spread widely from each of the search's usual starting structures that settled in PBEsol, whose conduction band lies too low. So four distorted starting structures were relaxed again at a k-point where that band lies 0.20 eV higher. The lowest structure that kept those electrons localised gave no such state back at the usual k-point, with its atoms held. A DX centre isn't ruled out.", "These further numbers aren't settled. A state at a charge of 0 isn't counted, since a carrier is bound less than in r²SCAN with its self-interaction taken out. If it is counted, then by HSE06's own states, at +1, 0 and −1, (+1/0) lies 0.01 eV below the conduction-band bottom. At a charge of 0 another structure lies 0.01 eV lower, but there a carrier has a wide orbital, which in so small a cell gains too much by exchange with itself.", "No starting structure put a second electron into the first one's distortion, so a state with two may lie lower than any here, which would deepen its level or add one.", "HSE06 often makes so wide a gap too narrow, by a few tenths of an eV or, in the widest, by over 2 eV, so levels may lie further from one edge or both than is given, and one just inside the true gap may be missed.", "The remaining notes are on the crystal's structure and ground state.", "Learned potentials relaxed some other structures of this formula and put them higher, and DFT didn't calculate them, so one may still be lower."]}, "run_times": {"this_property": ["Our DFT code, r²SCAN single point (20 atoms, 36 k-points): 9 s on 4 vCPUs (Intel Xeon 6975P-C).", "Our DFT code, HSE06 single point with band energies (20 atoms, 24 k-points, bands at 5 k-points): 79 s on 16 vCPUs (Intel Xeon).", "Our DFT code, r²SCAN single point with band energies (20 atoms, 90 k-points, bands at 4 k-points): 9 s on 4 vCPUs (AMD EPYC 9R45).", "Our DFT code, r²SCAN DFPT Γ-point phonons, permittivity and Born charges with their ground state (20 atoms, 36 k-points, further k-points of its own for the field's response): 32 s on 16 vCPUs (AMD EPYC).", "pydefect, finite-size charge corrections, 24 runs: 2 to 4 s each on 4 vCPUs, summing to 64 s.", "Its runs, timed or not, include those on the perfect crystal, and the semilocal search for the defect's structures."]}}